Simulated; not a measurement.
{"formula": "Sr3CaV4O12", "space_group": "P2/m", "property": "magnetic ground state among collinear orders", "method": {"name": "r²SCAN+U (U = 1 eV on V)", "program": "dft", "known_error": "On oxides and halides with a U in our tests, it told rightly whether a magnet has a net moment or is an antiferromagnet in 158 of 184, missed measured ordered moments by 0.3 μB on average, and gave an order to 10 of 11 that really have none. Its competing phases and elements may have used one too. Put on one zero, their energies agreed within 0.13 meV per atom in nine of ten, but about one magnetic run in fifty ended in another state."}, "notes": ["The moments are spins alone, and a site's is that within a sphere whose radius is about 0.4 of its atom's shortest bond.", "A label such as V1 counts that element's sites, in the structure's order.", "A U can give moments to a compound with one d electron that really has none, as it does the metal SrVO₃, and VO₂, whose ions really pair."], "caution": "Some of these results are doubtful; see the notes after them.", "structure": {"cell": {"a": 5.358, "b": 3.936, "c": 10.757, "beta": 90.27}, "sites": [["Sr", "1a", 0, 0, 0], ["Sr", "2m", 0.4981, 0, 0.7497], ["Ca", "1c", 0, 0, 0.5], ["V", "1e", 0.5, 0.5, 0], ["V", "1h", 0.5, 0.5, 0.5], ["V", "2n", -0.0022, 0.5, 0.7462], ["O", "1d", 0.5, 0, 0], ["O", "1g", 0.5, 0, 0.5], ["O", "2m", -0.0006, 0, 0.7431], ["O", "2n", 0.2544, 0.5, 0.8605], ["O", "2n", 0.2718, 0.5, 0.359], ["O", "2n", 0.2254, 0.5, 0.6041], ["O", "2n", 0.2437, 0.5, 0.1125]], "relaxed_in": "r²SCAN+U (U = 1 eV on V)", "starting_structure": "a calculated one from the Materials Project"}, "values": {"magnetic_order": "antiferromagnetic", "kind_of_order_is_decided_in_this_method": true, "net_moment_μB_per_formula_unit": 0.0, "site_moments_μB": {"V1": [0.75, -0.75], "V2": [0.74, -0.74], "V3": [0.74, -0.74], "O4": [0.04, -0.04], "O5": [0.04, -0.04], "O6": [0.04, -0.04], "O7": [0.04, -0.04]}, "list_of_orders": [{"order": "the ground state's order (spins opposed in none of the V2–V3 pairs at 3.74 Å, none at 3.79 Å, none of the V1–V3 pairs at 3.84 Å, all of the V1–V1 pairs at 3.91 Å, all of the V2–V2 pairs at 3.91 Å, all of the V3–V3 pairs at 3.91 Å and none of the V1–V2 pairs at 5.38 Å)", "energy_meV_per_magnetic_atom": -24}, {"order": "spins opposed in none of the V2–V3 pairs at 3.74 Å, none at 3.79 Å, all of the V1–V3 pairs at 3.84 Å, all of the V1–V1 pairs at 3.91 Å, all of the V2–V2 pairs at 3.91 Å, all of the V3–V3 pairs at 3.91 Å and all of the V1–V2 pairs at 5.38 Å", "energy_meV_per_magnetic_atom": -16.0}, {"order": "spins opposed in none of the V2–V3 pairs at 3.74 Å, all at 3.79 Å, half of the V1–V3 pairs at 3.84 Å, all of the V1–V1 pairs at 3.91 Å, all of the V2–V2 pairs at 3.91 Å, all of the V3–V3 pairs at 3.91 Å and all of the V1–V2 pairs at 5.38 Å", "energy_meV_per_magnetic_atom": -15.8}, {"order": "spins opposed in all of the V2–V3 pairs at 3.74 Å, all at 3.79 Å, all of the V1–V3 pairs at 3.84 Å, all of the V1–V1 pairs at 3.91 Å, all of the V2–V2 pairs at 3.91 Å, all of the V3–V3 pairs at 3.91 Å and none of the V1–V2 pairs at 5.38 Å", "energy_meV_per_magnetic_atom": -8.3}, {"order": "parallel spins", "energy_meV_per_magnetic_atom": 0}]}, "ground_state": {"method": "r²SCAN+U", "program": "dft", "energy_above_hull_meV_per_atom": 32}, "notes_on_the_results": {"notes": ["By their coarse meshes of k-points, the list's energies can be several meV off.", "Spins are parallel out to 3.82 Å, and opposed in all of the V1–V1 pairs at 3.94 Å and in all of the V2–V2 pairs at 3.94 Å. The spins form alternating (010) layers, 3.9 Å apart. The pairs that O bridges at over 140° are V–O–V at 3.75 to 3.83 Å (166 to 173°), all parallel; and V–O–V at 3.94 Å (178 to 180°), all opposed.", "This is the lowest state found from 19 collinear starts. The list's distances and energies, per V, are from rougher runs with fewer k-points, on the structure relaxed from parallel spins. With the two compared states relaxed and with the full k-points, this state lies 33 meV per V below parallel spins. The list leaves out further states, from −15.6 up.", "The electrons with a U may settle in several states, and this is the lowest that a search found in this cell."]}}